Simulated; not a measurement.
{"property": "capture of carriers at a defect's level", "host": "β-Si₃N₄", "formula": "Si3N4", "space_group": "P6_3/m", "defect": "As on a site of N", "symbol": "As_N", "level": "(-3/-4)", "lies_on": "site 2 of N's 2 kinds (3 Si at a mean 1.74 Å in the crystal)", "series": ["Capture at the levels of As_N in β-Si₃N₄", "Capture at the (-3/-4) level of As_N in β-Si₃N₄, alone and with a neighbouring defect", "Capture at the (-3/-4) level of defects on a site of N in β-Si₃N₄", "Capture at the (-3/-4) level of As on an anion's site, in several hosts"], "method": "Every value is calculated by DFT, and not measured, in our plane-wave PAW DFT code. Each is under its method's name: the screened hybrid HSE06; DD-r²SCAN, which is r²SCAN with a share of 1/ε∞ = 0.248 of unscreened exact exchange; the middle-range hybrid HISS; or plain r²SCAN, whose gap is too narrow. The cell has 168 sites, on r²SCAN's lattice, with one mean-value k-point and smooth cutoffs centred on 480 eV (HSE06 and HISS) and 510 eV (DD-r²SCAN and r²SCAN). Each charge's start came from a search of many sites, shapes and spins in r²SCAN and HSE06. HSE06 relaxed those starts. To find two states that a downhill path joins, one charge's structure is then given the other charge and relaxed. Each method relaxed both states at those spins, and followed each along the line through the minima, with closed shells kept unpolarised. Lower electronic states were searched for at both minima's structures, and not at the other points. The points take a looser SCF tolerance than the default, which moved a test's energy by under 0.2 meV. Where the carrier leaves its orbital on the defect, the difference of the two curves is extended as a straight line. Levels have Kumagai and Oba's correction (Phys. Rev. B 89, 195205), and count from that method's own band edges. The ions beyond the cell are added, as a second vibration that a point charge displaces, to the relaxation energies, Huang–Rhys factors, light, barriers and cross-sections. Cross-sections follow Alkauskas, Yan and Van de Walle (Phys. Rev. B 90, 075202), on each method's anharmonic curves. All take HSE06's electron–phonon coupling with the bands within 26 meV of the edge, uncorrected for the cell's charge, and a point charge's Sommerfeld factor at HSE06's harmonic mean mass. That analysis is by our own code. There is no spin–orbit coupling, dispersion term, vibrational entropy or narrowing of the gap by vibrations.", "lab_check": {"result": "This kind missed most of the marks that were set before it was compared with measurements. Only its levels passed. The figures are HSE06's, mostly for Si, Ge and GaN, and no gate oxide or silicon nitride was checked.", "levels": "Passed in HSE06 and DD-r²SCAN, and missed in the other two. 55 of 57 were found, and missed by 0.13 eV on average (10% of the gap), and by up to 0.67. DD-r²SCAN's missed by 0.13, HISS's by 0.18 and r²SCAN's by 0.28. Differences within a host missed by 0.14 eV, which is 90% of their mean size, though those over 0.2 eV had the right sign in 93% of pairs. The only three in oxides (Ga₂O₃ and ZnO) were all about 0.4 eV too shallow (34 to 71% of their depth). HSE06's gaps of GaN and AlN are 8% too narrow, and the other hybrids' 5 to 16% too wide. Oxides' gaps may be further off.", "relaxation_energies": "Missed. 20 were too large by 0.17 eV on average (53% of the measured mean), as an offset and not a factor, and the other hybrids' were larger still. In GaN about 0.07 eV of that comes from how the measured ones are defined. Changes within a host were good to 28%, and those over 0.1 eV had the right sign in 96% of pairs. Ten phonon energies were 37% too low, largely as they leave out the ions beyond the cell.", "light": "Missed. All 16 energies were too low, by 0.45 eV on average (17%; DD-r²SCAN's missed by 12% and HISS's by 11%) and by up to 1.3 in ZnO, though changes over 0.2 eV within a host all had the right sign. Ten widths in GaN were within 11% on average, but their order was unreliable.", "cross_sections": "Missed badly. 30 of 44 got a value. The 16 that release under three times their relaxation energy were off by a median factor of 10, and by up to 10⁵. The other 14 were off by a median factor of about 6,000, and by up to 10¹⁰ or more, nearly all too low, as were all 7 at attractive centres.", "barriers": "Missed. The cross-sections' own had a value for only 11, which missed by 0.02 eV on average, or as much as their size. Of the 16 classical barriers on the curves, 8 were under 0.1 eV, and the rest were 0.12 to 2.3 eV. So a high barrier or a small cross-section here doesn't show that the real capture is slow."}, "known_error": "A random sample, of 69 levels of 25 defects, was repeated in HSE06 in a cell about twice as large, at one k-point. In gaps over 2 eV the levels moved by 0.3% of the gap on average, the relaxation energies by 1.5% of their mean and the barriers by 5% of theirs. In narrower gaps those were 1.3%, 7% and 27%, the last mostly in a few cases. Cross-sections typically moved under twofold, but at worst by over 10⁵ (in Ge). By the later, fuller set of those repeats, about one in nine distances between the minima, and one in seven Huang–Rhys factors, moved by 10% or more. Searching 26 crossings in all coordinates changed their barriers by about 20% of their mean, and lowered 5 by over 0.1 eV. In a small cell, VASP's HSE06 repeated 172 sums of the two relaxation energies to 0.3% of their mean in the wider gaps, and to 0.5% in the narrower. In one more it ended in another electronic state, and was 55% higher. A barrier that rests on an extended curve is rough. Searching 47 defects again, with three times the random moves, found a state that was over 0.1 eV lower at 5 of their 154 stable charges (3%), all in oxides.", "definitions": "Q is the mass-weighted distance along the straight line from the higher charge's minimum (x = 0) to the lower's (x = 1). A charge's relaxation energy is its energy at the other's structure above its own minimum. Its phonon energy is from the cell's curvature along Q about that minimum, and its Huang–Rhys factor counts the phonons in its relaxation. A barrier on the curves is the least classical energy at which the two states meet, with the carrier at its band's edge. Tunnelling or a crossing off the line can make a real activation energy far lower, and a repulsive centre's field adds to it. Marcus's is (released − λ)²/4λ, for the mean relaxation energy λ, where the two are within twofold. A capture is inverted if it releases more than the final charge's relaxation energy. Light's energies are vertical ones, between the level and that band's edge. They're given where they lie in the gap and both charges keep the carrier on the defect, and don't show that it glows. A width is at half height, for a Gaussian. It takes one vibration along the line for all those in the cell, and so is narrower than they would give wherever soft and stiff ones both take part. A cross-section is for direct capture by many phonons alone, into one final structure, and is the coefficient over √(3kT/m), with the density-of-states mass. It leaves out capture through excited or hydrogen-like states, other vibrations, Auger capture and light, so a real one can be far larger. The carrier is taken to be in its band, though many oxides trap holes by themselves. A host's atom between the sites, with an empty site beside it, has sometimes just swung aside by about 1 Å, with its bonds whole. A small v is a vacancy.", "notes_with_values_in_HSE06_unless_they_name_another_method": ["Some of these results are doubtful; see the notes after them."], "band_gap_eV": {"HSE06": 5.77, "DD-r²SCAN": 6.95, "HISS": 6.62, "r²SCAN": 4.99}, "level_above_valence_band_eV": {"HSE06": 4.98, "DD-r²SCAN": 5.62, "HISS": 5.59, "r²SCAN": 4.36}, "distance_between_the_minima_u½Å": {"HSE06": 3.81, "DD-r²SCAN": 3.92, "HISS": 4.01, "r²SCAN": 3.89}, "longest_move_of_an_atom_Å": {"HSE06": 0.35, "DD-r²SCAN": 0.36, "HISS": 0.37, "r²SCAN": 0.36}, "part_of_each_relaxation_energy_from_ions_beyond_the_cell_eV": 0.21, "states": [{"charge": -3, "net_spin_μB": 1, "structure_in_HSE06": "One As lies between the sites, with 3 Si at 2.22 to 2.64 Å and 3 N at 2.77 to 2.86 Å. A 3-fold site of N is empty, 1.97 Å from the As. Of the host's other atoms, these have drawn together: Si–Si from 3.05 to 2.40 Å and Si–N from 3.11 to 2.00 Å. Of the host's other atoms, these have drawn apart: Si–N from 1.74 to 2.71 Å.", "relaxation_energy_eV": {"HSE06": 0.94, "DD-r²SCAN": 1.03, "HISS": 1.09, "r²SCAN": 0.89}, "phonon_energy_meV": {"HSE06": 22, "DD-r²SCAN": 23, "HISS": 23, "r²SCAN": 21}, "Huang_Rhys_factor": {"HSE06": 35.0, "DD-r²SCAN": 38.0, "HISS": 40.0, "r²SCAN": 34.0}}, {"charge": -4, "net_spin_μB": 0, "structure_in_HSE06": "One As lies between the sites, with 4 Si at 2.25 to 2.53 Å and 3 N at 2.71 to 2.87 Å. A 3-fold site of N is empty, 2.14 Å from the As. Of the host's other atoms, these have drawn together: Si–Si from 3.05 to 2.37 Å and Si–N from 3.11 to 1.83 Å. Of the host's other atoms, these have drawn apart: Si–N from 1.74 to 2.75 Å.", "relaxation_energy_eV": {"HSE06": 0.97, "DD-r²SCAN": 1.05, "HISS": 1.08, "r²SCAN": 0.95}, "phonon_energy_meV": {"HSE06": 26, "DD-r²SCAN": 26, "HISS": 27, "r²SCAN": 25}, "Huang_Rhys_factor": {"HSE06": 31.0, "DD-r²SCAN": 34.0, "HISS": 35.0, "r²SCAN": 31.0}}], "electron_capture": {"reaction": "As_N(-3) + e⁻ → As_N(-4)", "centre": "repulsive", "energy_released_eV": {"HSE06": 0.79, "DD-r²SCAN": 1.33, "HISS": 1.03, "r²SCAN": 0.63}, "barrier_on_the_curves_eV": {"HSE06": 0.01, "DD-r²SCAN": 0.03, "HISS": 0.0, "r²SCAN": 0.03}, "Marcus's_barrier_eV": {"HSE06": 0.01, "DD-r²SCAN": 0.02, "HISS": 0.0, "r²SCAN": 0.02}, "emitted_light_eV": {"DD-r²SCAN": 0.28}, "absorbed_light_that_frees_the_carrier_eV": {"HSE06": 1.73, "DD-r²SCAN": 2.36, "HISS": 2.12, "r²SCAN": 1.52}, "doubts_on_the_cross_section": "A point charge overstates the repulsion of so heavy or weakly screened a carrier.", "direct_multiphonon_cross_section_at_300_K_cm²": {"HSE06": 4e-21, "DD-r²SCAN": 3.3e-21, "HISS": 6.1e-21, "r²SCAN": 2.1e-21}, "its_range_among_the_hybrids_in_decades": 0.3, "in_HSE06": {"coupling_eV_per_u½Å": 0.041, "coupling_taken_at": "As_N(-4)", "Sommerfeld_factor_at_300_K": 1.1e-07, "coefficient_at_300_K_cm³_per_s": 5.5e-14, "cross_section_cm²": {"150 K": 3.8e-23, "450 K": 3.3e-20}, "its_activation_energy_near_300_K_eV": 0.15}}, "hole_capture": {"reaction": "As_N(-4) + h⁺ → As_N(-3)", "centre": "attractive", "energy_released_eV": {"HSE06": 4.98, "DD-r²SCAN": 5.62, "HISS": 5.59, "r²SCAN": 4.36}, "barrier_rests_on_an_extended_curve_in": "HSE06, DD-r²SCAN and HISS", "barrier_on_the_curves_eV": {"HSE06": "over 2.5", "DD-r²SCAN": "over 2.5", "HISS": "over 2.5", "r²SCAN": "over 2.5"}, "Marcus's_barrier_eV": {"HSE06": "over 2.5", "DD-r²SCAN": "over 2.5", "HISS": "over 2.5", "r²SCAN": "over 2.5"}, "emitted_light_eV": {"HSE06": 4.04, "DD-r²SCAN": 4.59, "HISS": 4.5, "r²SCAN": 3.47}, "its_width_at_0_K_eV": {"HSE06": 0.47, "DD-r²SCAN": 0.48, "HISS": 0.48, "r²SCAN": 0.45}, "absorbed_light_that_frees_the_carrier_eV": {"DD-r²SCAN": 6.67}, "doubts_on_the_cross_section": "In HSE06 the capture releases over three times its relaxation energy, where one vibration gives far too little, and other routes usually take over. An attractive centre often captures much faster through its hydrogen-like states.", "direct_multiphonon_cross_section_at_300_K_cm²": {"HSE06": "under 1e-24", "DD-r²SCAN": "under 1e-24", "HISS": "under 1e-24", "r²SCAN": "under 1e-24"}, "in_HSE06": {"coupling_eV_per_u½Å": 0.01, "coupling_taken_at": "As_N(-3)", "Sommerfeld_factor_at_300_K": 82.0}}, "agreement_between_methods": {"the_level_lies": {"in the gap's upper half": "HSE06, DD-r²SCAN, HISS and r²SCAN"}, "the_lower_barrier_on_the_curves_is": {"the electron's": "HSE06, DD-r²SCAN, HISS and r²SCAN"}, "the_electron's_capture_is": {"not inverted": "HSE06, HISS and r²SCAN", "inverted": "DD-r²SCAN"}, "the_hole's_capture_is": {"inverted": "HSE06, DD-r²SCAN, HISS and r²SCAN"}, "range_of_λ_among_the_hybrids_as_percent_of_its_mean": 13}, "atoms_in_HSE06": {"orbital_that_takes_the_carrier": "By Löwdin's projections at x = 0.5 and one k-point, which can make like atoms differ, it has 22% on Si3 (mostly p), 21% on As1 (mostly p), 11% on Si2 (mostly p) and 8% on Si1 (mostly p), and 2% on the half of the atoms that is furthest from the defect.", "bonds_and_near_distances_that_change_most_Å_from_-3_to_-4": ["Si4–As1 2.643 → 2.413", "Si6–N1 1.999 → 1.829", "Si3–As1 2.326 → 2.453", "Si2–N3 1.833 → 1.928", "Si5–N5 1.773 → 1.828", "Si5–N4 1.742 → 1.795"], "columns": "atom | place at x = 0, in Å from the defect's middle | move to x = 1, in Å | moments at x = 0 and 1, in μB | Bader charges likewise", "nearest_atoms": ["As1 | 0.89 -0.23 0.35 | -0.01 -0.17 0.30 | 0.18 0.00 | -1.22 -1.38", "Si1 | -0.78 -1.22 -0.73 | 0.07 -0.02 0.03 | 0.08 0.00 | 2.00 1.85", "Si2 | -0.93 0.98 -1.69 | -0.03 -0.01 0.14 | 0.13 0.00 | 2.05 2.03", "Si3 | -0.82 1.17 1.07 | -0.09 0.07 -0.06 | 0.19 0.00 | 2.23 1.98", "Si4 | 1.69 -2.63 1.11 | -0.02 -0.01 -0.05 | 0.03 0.00 | 3.08 3.04", "N1 | 0.01 -2.69 1.40 | -0.02 -0.16 0.01 | 0.01 0.00 | -2.33 -2.34", "N2 | -0.96 0.19 2.60 | -0.15 0.09 -0.02 | 0.01 0.00 | -2.38 -2.36", "N3 | -0.85 0.23 -3.36 | -0.03 0.01 0.03 | 0.01 0.00 | -2.40 -2.38", "Si5 | -0.70 -1.58 2.52 | 0.07 0.09 -0.15 | 0.00 0.00 | 3.14 2.96", "N4 | -2.33 -2.18 2.59 | 0.04 0.03 -0.04 | 0.00 0.00 | -2.40 -2.38", "N5 | 0.13 -1.93 4.05 | 0.02 0.07 -0.07 | 0.00 0.00 | -2.40 -2.39", "Si6 | -0.06 -4.68 1.16 | 0.00 0.01 0.01 | 0.00 0.00 | 3.16 3.17"]}, "curves_in_HSE06": {"columns": "x | Q in u½Å | the cell's energy in eV above its own minimum, of As_N(-3) | of As_N(-4). Brackets mark a point that the curve leaves out, as one charge's electrons are changing their state there or before it, and a dash one that wasn't obtained.", "points": ["-1.85 | -7.06 | 2.714 | –", "-1.29 | -4.91 | 1.349 | (3.303)", "-0.83 | -3.17 | 0.594 | 2.258", "-0.42 | -1.61 | 0.154 | 1.441", "0.00 | 0.00 | 0.000 | 0.767", "0.25 | 0.95 | 0.049 | 0.461", "0.50 | 1.90 | 0.191 | 0.224", "0.75 | 2.86 | 0.416 | 0.063", "1.00 | 3.81 | 0.732 | 0.000", "1.39 | 5.28 | 1.468 | 0.207", "1.64 | 6.23 | 2.198 | 0.644", "1.89 | 7.20 | 3.260 | 1.443", "2.13 | 8.12 | (4.683) | 2.645"]}, "host_crystal": {"primitive_cell_Å": ["0.0000 0.0000 -2.9061", "3.8027 -6.5865 0.0000", "-7.6055 0.0000 0.0000"], "supercell_matrix": [[0, 2, 1], [0, 1, -1], [-4, -1, 0]], "nearest_image_Å": 13.2, "means_over_directions_in_r²SCAN": {"optical_permittivity": 4.02, "static_permittivity": 7.75, "mean_longitudinal_optical_phonon_meV": 130}, "masses_of_one_band_and_valley_in_HSE06": {"electron": {"density_of_states": 0.71, "harmonic_mean": 0.47}, "hole": {"density_of_states": 1.0, "harmonic_mean": 0.96}}}, "notes_on_the_results": {"notes_with_values_in_HSE06_unless_they_name_another_method": ["In As_N(-3), As has left its site.", "As_N(-3) is never the lowest charge (a negative U), by at least 0.12 eV: -2 and -4 are equal at 5.11 eV from the valence band's edge.", "In As_N(-4), As has left its site.", "In HSE06, DD-r²SCAN, HISS and r²SCAN the charge correction of As_N(-4) is large or fits poorly, so the level is less sure."]}, "run_times": ["HSE06 relaxation and search for lower electronic states in our DFT code, 3 runs (168 atoms): 19 to 38 s each on one H200.", "HSE06 in our DFT code: both charges' relaxations, the points of both curves, and the searches for lower electronic states (168 atoms): 122 s on one H200.", "HSE06 relaxation of the perfect supercell, and band edges in the primitive cell, in our DFT code (168 atoms): 27 s on one H200.", "HSE06 electron–phonon couplings with the band edges in our DFT code (168 atoms): 84 s on one H200.", "DD-r²SCAN in our DFT code: both charges' relaxations, the points of both curves, and the searches for lower electronic states (168 atoms): 184 s on one H200.", "DD-r²SCAN relaxation of the perfect supercell, and band edges in the primitive cell, in our DFT code (168 atoms): 17 s on one H200.", "HISS in our DFT code: both charges' relaxations, the points of both curves, and the searches for lower electronic states (168 atoms): 169 s on one H200.", "HISS relaxation of the perfect supercell, and band edges in the primitive cell, in our DFT code (168 atoms): 37 s on one H200.", "r²SCAN in our DFT code: both charges' relaxations, the points of both curves, and the searches for lower electronic states (168 atoms): 539 s on 32 vCPUs (AMD EPYC).", "r²SCAN relaxation of the perfect supercell, and band edges in the primitive cell, in our DFT code (168 atoms): 12 s on 32 vCPUs (AMD EPYC)."]}